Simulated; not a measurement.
{"formula": "Cs5Ac2F12", "space_group": "C2/m", "property": "magnetic ground state among collinear orders", "method": {"name": "r²SCAN", "program": "dft", "known_error": "On oxides and halides that come out as metals without a U in our tests, it told rightly whether a magnet has a net moment or is an antiferromagnet in 25 of 44, and gave moments to 32 of 38 that have no magnetic order."}, "notes": ["The moments are spins alone, and a site's is that within a sphere whose radius is about 0.4 of its atom's shortest bond.", "A label such as F1 counts that element's sites, in the structure's order.", "The values with spin–orbit coupling rest on a further run, with no atom moved and the spins started along c. All the others leave it out.", "r²SCAN can give a metal moments that are too large, or that the real one lacks, and can choose the wrong order."], "caution": "Some of these results are doubtful; see the notes after them.", "values": {"magnetic_order": "ferromagnetic", "kind_of_order_is_decided_in_this_method": false, "net_moment_μB_per_formula_unit": 1.0, "magnetisation_T": 0.025, "site_moments_μB": {"F1": 0.09, "F3": 0.08, "F4": 0.11}, "spin_polarisation_at_fermi_level_percent": -100, "whole_band_gap_of_the_insulating_spin_eV": 6.65, "with_spin_orbit": {"net_spin_moment_μB_per_formula_unit": 0.88}, "without_it_on_the_same_k_points": {"net_spin_moment_μB_per_formula_unit": 1.0}, "list_of_orders": [{"order": "parallel spins", "energy_meV_per_magnetic_atom": 0}, {"order": "no moments", "energy_meV_per_magnetic_atom": 7.8}]}, "structure": {"cell": {"a": 15.102, "b": 8.68, "c": 7.209, "beta": 96.21}, "sites": [["Cs", "2a", 0, 0, 0], ["Cs", "4i", 0.2354, 0, 0.4885], ["Cs", "4i", 0.3645, 0, 0.9894], ["Ac", "4h", 0, 0.256, 0.5], ["F", "4i", 0.0615, 0, 0.6355], ["F", "4i", 0.4828, 0, 0.6872], ["F", "8j", 0.1042, 0.2101, 0.2674], ["F", "8j", 0.1425, 0.2947, 0.6896]], "relaxed_in": "r²SCAN", "starting_structure": "a calculated one from the Alexandria database"}, "ground_state": {"method": "r²SCAN", "program": "dft", "energy_above_hull_meV_per_atom": 76}, "notes_on_the_results": {"notes": ["By their coarse meshes of k-points, the list's energies can be several meV off.", "The polarisation is averaged over about 0.1 eV, and is negative since it favours the minority spin.", "The magnetic order is undecided, since a rougher run with opposed spins, which are slight within the atomic spheres, ended near or below parallel spins and wasn't followed up. The values are for the lowest of the other states.", "No state is clearly lower than this one, of those found from nine collinear starts. The list's distances and energies, per magnetic atom, are from rougher runs with fewer k-points, on the structure relaxed from parallel spins. With the full k-points, and relaxed only where that promised a gain, the best other state lies 7.8 meV per magnetic atom higher. One rougher run, whose opposed spins are slight within the atomic spheres, ended 3.5 meV per magnetic atom above parallel spins, and isn't counted among the other states. So parallel spins may lead by less or not at all. The atoms that count as magnetic here are 5/6 of the F.", "It is a half-metal, with its gap in the majority spin. The crystal's carriers and moments are those of holes in its anions' p bands. A functional without exact exchange spreads such holes too far, and so can a hybrid on the same symmetric structure. A real crystal would probably trap them, on single anions or in bonds between two, and not be a magnetic metal."]}}